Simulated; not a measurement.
{"property": "adsorption energy", "adsorbate": "Hf(OtBu)4", "adsorbate_name": "tetrakis(tert-butoxo)hafnium", "adsorbate_formula": "C16H36HfO4", "surface": "bare W(110)", "series": ["Adsorption of compounds of Hf on bare W(110), changing the ligands", "Adsorption of Hf(OtBu)4 on the close-packed faces of bare metals, changing the metal", "Adsorption of Hf(OtBu)4 on the metals, nitrides and oxides that meet in selective deposition, changing the surface"], "definition": "The energy of the slab with one adsorbate, less those of the relaxed clean slab and the free adsorbate, so that a negative one means binding. It has no zero-point, thermal or spin–orbit term.", "method": "Plane-wave PAW DFT, with a dipole correction and Gaussian smearing of 0.2 eV, extrapolated to none. r²SCAN+rVV10 relaxed the slabs at a cutoff of 570 eV with a shifted 2×2 mesh, and their energies are single points with a shifted 3×3 mesh. rev-vdW-DF2 and vdW-DF2 each relaxed the lowest structure and its references again, with no search of its own (so a looser form may be lower in it) and with the slab scaled to its own lattice, at 510 eV (570 for vdW-DF2). The free adsorbate is in a box, at Γ with 0.01 eV of smearing, relaxed from a conformer that the learned potential OrbMol chose. The DFT code's cutoffs are the middle of a smooth edge, and its single points have its search for lower electronic states. The slab's runs have no spin.", "slab": "The slab was cut from the bulk crystal, with 4 atomic layers. The lowest 2 are held at the bulk's places. Its pattern was then repeated in a wider cell. Its cell has 84 W, and one adsorbate on one side, which is 0.67 per nm².", "search": "The learned potential PET-MAD with D3 and another learned potential proposed poses from 240 starts and 48 further moves. DFT took a few steps in 10 trials, and went on to relax 1. The search was for the whole molecule, and didn't look for its reactions, whose products may lie much lower. Starts were put in contact, so a barrier may lie between the gas and a structure here.", "known_errors": "Against 16 measured energies of NH₃ and small organic molecules on Cu, Ag, Au and Pt, r²SCAN+rVV10 failed our check. It missed them by 0.22 eV on average (31% of their mean), always binding too strongly, and changes between like cases by 0.22 eV (42%). The other methods' errors in the energies were 11% in rev-vdW-DF2, 34% in vdW-DF2 and 55% in RPBE (4 cases). None of those adsorbates had Hf. Against the RPA on its own structures, on Cu, Ru, Mo and TiN, r²SCAN+rVV10 bound molecules more strongly by 0.42 eV on average (44%, in 38 cases), and atoms and radicals by 0.45 eV (12%, in 17). rev-vdW-DF2 did so by 21% and 13%. In 70 random cases, two searches that were at least as thorough as this one differed by over 0.05 eV in five (by up to 1.2 eV, or about 50%), and in a sixth only one of them found a minimum with the molecule whole. So a lower structure is missed in a few per cent or more. In 25 cases, 1.3 to 2 times the area moved the energy by 0.02 eV on average (1%), and 0.19 at most. On ten metallic faces two more held layers moved CO's and O's energies by 0.06 eV on average (2%), and by 0.13 at most.", "adsorption_energy_eV": {"r²SCAN+rVV10": -3.38, "rev-vdW-DF2": -2.73, "vdW-DF2": -1.27}, "agreement": "The 3 functionals agree on the sign. They span 2.11 eV, or 62% of r²SCAN+rVV10's value.", "log10_of_the_desorption_rate_per_s": {"about": "Only an estimate, which takes the binding energy for the barrier. Its prefactor of 1e16 per second is assumed, and could be off by two or three powers of ten. Each 0.1 eV of error in the energy is about another, and r²SCAN+rVV10 mostly binds too strongly, so the true rate is probably higher, and may lie outside the range. A reaction may come first.", "150 °C": {"r²SCAN+rVV10": -24, "range_over_the_functionals": [-24, 1]}, "300 °C": {"r²SCAN+rVV10": -14, "range_over_the_functionals": [-14, 5]}}, "in_r²SCAN+rVV10": {"geometry": {"about": "A bond here is a distance within 0.4 Å of the sum of two covalent radii, or 0.3 Å with H.", "binding": "Its Hf is bonded to 1 W of the surface; 3 of its O are each bonded to 1 W of the surface; 2 of its H are each bonded to 1 W of the surface.", "bonds_to_the_surface": {"adsorbate Hf (which had bonds to 4 O) to surface W": {"ang": [2.77], "bond_index_ICOBI": [0.64]}, "adsorbate O (which had bonds to 1 C and 1 Hf) to surface W": {"ang": [2.11, 2.12, 2.16], "bond_index_ICOBI": [0.45, 0.44, 0.41]}, "adsorbate H (which had bonds to 1 C) to surface W": {"ang": [2.14, 2.21], "bond_index_ICOBI": [0.06, 0.05]}}, "height_of_its_lowest_O_over_the_outermost_W_ang": 2.25, "its_most_changed_bonds_free_and_adsorbed_ang": {"Hf–O": [[1.919, 2.2], [1.919, 2.174], [1.919, 2.136], [1.92, 1.941]], "C–O": [[1.41, 1.454], [1.412, 1.454], [1.412, 1.452], [1.412, 1.423]], "C–H": [[1.092, 1.118], [1.092, 1.113], [1.092, 1.112], [1.091, 1.101]]}, "largest_move_in_the_slab_but_for_H_ang": {"W": 0.21}, "shortest_distance_to_its_periodic_images_ang": 3.68}, "parts_of_the_energy_eV": {"straining_the_slab": 0.69, "straining_the_adsorbate": 4.38, "between_its_periodic_images_without_the_slab": -0.06, "joining_the_two_in_those_shapes": -8.39}, "rVV10's_term_within_the_whole_eV": -1.98, "bader_charges_e": {"net_on_the_adsorbate's_atoms": -0.73, "at_its_closest_bonds_before_and_after": {"adsorbate Hf (which had bonds to 4 O)": [2.64, 2.16], "adsorbate O (which had bonds to 1 C and 1 Hf)": [-1.26, -1.2], "adsorbate H (which had bonds to 1 C)": [-0.01, -0.06], "surface W": [-0.06, -0.28]}}, "dipole_of_the_free_adsorbate_debye": 0.23, "work_function_clean_and_covered_eV": [4.99, 3.18], "d_band_centre_of_the_clean_site_from_the_fermi_level_eV": {"W": 0.01}, "structure": {"about": "In Å, from the slab's nearest atom, with z along the outward normal.", "cell_ang": [[12.938, 0.0, 0.0], [-5.986, 11.47, 0.0], [0.0, 0.0, 31.0]], "adsorbate": ["Hf -1.75 1.09 2.28", "C 2.17 0.33 3.25", "C 0.95 -0.56 3.13", "C 0.19 -0.58 4.45", "C 1.38 -1.98 2.81", "O 0.05 -0.04 2.11", "H 2.91 -0.13 3.91", "H 2.66 0.46 2.27", "H 1.91 1.31 3.65", "H -0.32 0.37 4.63", "H 0.88 -0.75 5.28", "H -0.54 -1.39 4.45", "H 0.54 -2.58 2.41", "H 1.75 -2.48 3.71", "H 2.22 -2.03 2.09", "C -3.85 4.08 3.95", "C -3.97 2.59 4.26", "C -5.31 2.07 3.74", "C -3.85 2.36 5.77", "O -2.91 1.89 3.62", "H -3.85 4.23 2.87", "H -4.70 4.63 4.37", "H -2.93 4.49 4.37", "H -6.14 2.64 4.18", "H -5.35 2.19 2.65", "H -5.46 1.02 3.97", "H -3.94 1.31 6.02", "H -2.88 2.72 6.13", "H -4.63 2.91 6.30", "C -0.04 3.24 4.51", "C 0.22 3.73 3.09", "C -0.50 5.07 2.88", "C 1.72 3.92 2.88", "O -0.31 2.75 2.16", "H 0.27 4.00 5.23", "H -1.10 3.02 4.65", "H 0.53 2.33 4.71", "H -0.32 5.74 3.73", "H -1.57 4.94 2.75", "H -0.07 5.62 2.02", "H 1.91 4.55 1.98", "H 2.15 4.50 3.70", "H 2.25 2.98 2.79", "C -2.59 -3.09 3.21", "C -3.32 -1.76 3.15", "C -3.34 -1.10 4.53", "C -4.77 -1.97 2.75", "O -2.65 -0.89 2.20", "H -2.66 -3.63 2.26", "H -1.53 -2.97 3.45", "H -3.05 -3.75 3.96", "H -3.76 -1.80 5.26", "H -3.95 -0.21 4.51", "H -2.35 -0.82 4.87", "H -5.34 -2.44 3.55", "H -4.85 -2.71 1.92", "H -5.26 -1.02 2.50"], "nearest_atoms_of_the_slab": ["W 0.00 0.00 0.00", "W -0.30 2.78 0.04", "W -5.10 -2.14 -0.13", "W -2.61 -1.01 0.05", "W -0.47 5.52 -0.15", "W 2.25 3.87 -0.14", "W 2.66 -1.61 -0.20", "W -2.38 -3.79 -0.16", "W 2.48 1.13 -0.18", "W 0.13 -2.72 -0.19", "W -2.82 1.72 -0.20", "W 2.06 6.61 -0.20", "W -5.48 3.33 -0.18", "W -5.31 0.61 -0.18", "W -2.99 4.42 -0.17", "W 2.83 -4.34 -0.18", "W -0.65 8.24 -0.17", "W 4.76 4.96 -0.16", "W 5.15 -0.50 -0.17", "W 4.95 2.24 -0.16", "W 0.31 -5.42 -0.15"]}}, "as_the_other_functionals_relaxed_it": {"rev-vdW-DF2": {"lattice_longer_by_percent": 0.3, "binding": "Its Hf is bonded to 1 W of the surface; 3 of its O are each bonded to 1 W of the surface; 1 of its H is bonded to 1 W of the surface.", "bond_from_its_Hf_to_W_ang": 2.78}, "vdW-DF2": {"lattice_longer_by_percent": 2.7, "binding": "Its Hf is bonded to 1 W of the surface; 3 of its O are each bonded to 1 W of the surface.", "bond_from_its_Hf_to_W_ang": 2.85}}, "orbital_levels_from_the_vacuum_eV": {"about": "An empty level within 1.2 eV of the vacuum is left out.", "r²SCAN+rVV10": {"free_adsorbate": {"highest_filled": -6.15}}}, "runs_below": "They are those on the slab with its adsorbate, and any that ran out of memory. The references' had like inputs, and are left out with their warnings. The first steps were stopped after six on purpose, which the DFT code can call a failure.", "run_times": ["relaxations with a learned potential, and not DFT (141 atoms): 35 s on one shared H100.", "search for poses with the learned potential PET-MAD-S 1.6.0 and D3 (141 atoms): 2,319 s on 16 vCPUs (AMD EPYC).", "r²SCAN+rVV10 first steps from several poses in the DFT code, 3 runs (141 atoms): 1,287 to 3,809 s each on 8 vCPUs (AMD EPYC).", "r²SCAN+rVV10 relaxation (141 atoms): 1,372 s on 8 vCPUs (AMD EPYC).", "run in the DFT code that needed more memory: 844 s on 16 vCPUs (AMD EPYC).", "r²SCAN+rVV10 single point (141 atoms): 740 s on 32 vCPUs (AMD EPYC).", "rev-vdW-DF2 relaxation (141 atoms): 673 s on 8 vCPUs (AMD EPYC).", "rev-vdW-DF2 single point (141 atoms): 196 s on 16 vCPUs (AMD EPYC).", "run in the DFT code that needed more memory, 2 runs: 52 to 131 s each on 8 vCPUs (AMD EPYC).", "vdW-DF2 relaxation (141 atoms): 947 s on 16 vCPUs (AMD EPYC).", "vdW-DF2 single point (141 atoms): 216 s on 16 vCPUs (AMD EPYC)."]}